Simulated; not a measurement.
{"formula": "C16H10Br2O3", "space_group": "P-1", "property": "Bader charges", "method": {"name": "r²SCAN+rVV10, with Bader's analysis of the density", "program": "our DFT code", "known_error": "In our tests on over 100 crystals, our DFT code's and VASP's mean charges of an element differed by 0.01 e in the median, and by about 0.3 e at most, in perchlorates, where our DFT code's match a calculation with all the electrons."}, "notes": ["Sites are numbered by element in the order of the structure's list, and are given only where an element's atoms differ by 0.05 e or more.", "A Bader charge is not an oxidation state: in a salt it's usually smaller, and in an alloy it also counts how the atoms share the space.", "Our own script averages the atoms' charges, and gives any maximum of the density on a bond between two like atoms of a non-metal or metalloid to those atoms.", "The remaining notes are on the crystal's structure and ground state.", "In a crystal of molecules, the gap in r²SCAN+rVV10 was typically 35 to 45% narrower than by G₀W₀ in our tests."], "values": {"mean_charges_e": {"C": 0.18, "H": 0.08, "O": -1.19, "Br": -0.02}, "charges_of_unlike_sites_e": {"C1": -0.04, "C2": -0.04, "C3": -0.02, "C4": 1.03, "C5": -0.05, "C6": 0.01, "C7": -0.01, "C8": 0.01, "C9": -0.05, "C10": -0.06, "C11": 0.03, "C12": -0.02, "C13": -0.07, "C14": 0.61, "C15": 1.51, "C16": -0.01, "H1": 0.08, "H2": 0.08, "H3": 0.11, "H4": 0.06, "H5": 0.08, "H6": 0.07, "H7": 0.11, "H8": 0.11, "H9": 0.04, "H10": 0.06, "O1": -1.18, "O2": -1.23, "O3": -1.17}, "mean_basin_volumes_Å3": {"C": 10.2, "H": 6.5, "O": 16.6, "Br": 36.1}}, "structure": {"cell": {"a": 8.013, "b": 8.916, "c": 11.33, "alpha": 76.31, "beta": 75.23, "gamma": 71.15}, "sites": [["C", "2i", 0.0473, 0.1793, 0.0189], ["C", "2i", 0.0235, 0.6396, 0.8369], ["C", "2i", 0.0877, 0.2248, 0.1152], ["C", "2i", 0.0749, 0.273, 0.6176], ["C", "2i", 0.1032, 0.7278, 0.0314], ["C", "2i", 0.1757, 0.0046, 0.5582], ["C", "2i", 0.1857, 0.1629, 0.5309], ["C", "2i", 0.1775, 0.5469, 0.8846], ["C", "2i", 0.2137, 0.5913, 0.9843], ["C", "2i", 0.2839, 0.8976, 0.4802], ["C", "2i", 0.3006, 0.215, 0.4253], ["C", "2i", 0.2938, 0.4124, 0.8259], ["C", "2i", 0.4051, 0.1073, 0.3473], ["C", "2i", 0.399, 0.9475, 0.3737], ["C", "2i", 0.4267, 0.8026, 0.2199], ["C", "2i", 0.4578, 0.3235, 0.8476], ["H", "2i", 0.0207, 0.7772, 0.3071], ["H", "2i", -0.0062, 0.6035, 0.7613], ["H", "2i", 0.0856, 0.9657, 0.6406], ["H", "2i", 0.134, 0.0724, 0.9822], ["H", "2i", 0.1348, 0.763, 0.1065], ["H", "2i", 0.2055, 0.1533, 0.153], ["H", "2i", 0.244, 0.3864, 0.7547], ["H", "2i", 0.3058, 0.3386, 0.4058], ["H", "2i", 0.3279, 0.5171, 0.0258], ["H", "2i", 0.518, 0.3442, 0.9155], ["O", "2i", 0.0859, 0.4077, 0.6105], ["O", "2i", 0.2715, 0.8722, 0.2127], ["O", "2i", 0.4907, 0.1588, 0.7018], ["Br", "2i", 0.2769, 0.6818, 0.5177], ["Br", "2i", 0.4388, 0.8245, 0.7968]], "relaxed_in": "r²SCAN+rVV10", "starting_structure": "a measured one from the Crystallography Open Database"}, "ground_state": {"method": "r²SCAN+rVV10", "program": "our DFT code", "energy_above_hull_meV_per_atom": 283, "magnetic_order": "none"}, "notes_on_the_results": {"notes": ["The basins leave out 4% of the cell, where the density is under 0.001 electrons per bohr³.", "The remaining notes are on the crystal's structure and ground state.", "Its volume ends 6% smaller than in the measured structure from which it began. The calculation leaves out thermal and zero-point expansion."]}, "run_times": {"this_property": ["Our DFT code, r²SCAN+rVV10 single point with Bader charges (62 atoms, 60 k-points): 68 s on 16 vCPUs (Intel Xeon)."]}}